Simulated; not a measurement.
{"formula": "TbScO3", "space_group": "Pnma", "property": "relaxed structure and ground state", "method": {"name": "PBEsol", "program": "VASP 6.6.1", "in_general": "The crystal is relaxed with density functional theory in VASP, a plane-wave PAW code, using PBEsol, a GGA functional, with spin. DFT starts from a learned potential's guess (PET-MAD or PET-OMat) where that lies near the starting structure, and from the starting structure too where the guess goes far. A few collinear magnetic orders are tried wherever a moment survives, and the relaxation keeps the starting symmetry unless such an order lowers it. All this is at 0 K, for perfectly ordered crystals, without zero-point energy, spin–orbit coupling, a Hubbard U or long-range dispersion forces. VASP gives the energies, forces and stresses, and our own optimiser moves the atoms and the cell, with the stress corrected for the finite cutoff.", "caveats": ["Holding 4f in the core can leave false steps in formation energy against La and Lu, which keep it in the valence. We haven't measured them in PBEsol. A frozen 4f shell overstates the lanthanides' contraction. In our r²SCAN tests against measured cells, insulators' volumes were typically 2% too large with Pr or Nd and 1 to 2% too small with Dy to Tm, against 0.5% too large with Y, La or Lu.", "Tb's filled 4f level can really lie above the anions' bands, and narrow the gap greatly. Tb₂O₃'s measured optical gap is 3.8 eV (quoted by Gillen et al., arXiv:1208.0503), while in our test HSE06 gave 5.1 with that shell frozen.", "Our PAW files hold the 4f electrons of Tb in the core, as those of a trivalent ion, so its 4f moments and levels are left out unless a method treats that shell by name."]}, "notes": ["Tb is calculated as trivalent, with its 4f electrons held in the core, so their moment and levels are left out."], "structure": {"cell": {"a": 5.698, "b": 7.873, "c": 5.405}, "sites": [["Tb", "4c", 0.0634, 0.25, 0.4797], ["Sc", "4a", 0, 0, 0], ["O", "4c", 0.4461, 0.25, 0.6277], ["O", "8d", 0.1948, 0.5669, 0.6922]], "relaxed_in": "PBEsol", "starting_structure": "a measured one from the Crystallography Open Database", "before_relaxation": {"space_group": "Pnma", "cell": {"a": 5.729, "b": 7.917, "c": 5.465}, "sites": [["Tb", "4c", 0.0595, 0.25, 0.4836], ["Sc", "4a", 0, 0, 0], ["O", "4c", 0.4449, 0.25, 0.6202], ["O", "8d", 0.2007, 0.5564, 0.6918]]}}, "values": {"volume_Å3_per_atom": 12.12, "density_g_per_cm3": 6.9, "formation_energy_eV_per_atom": -3.644, "band_gap_eV": 4.51, "least_direct_gap_eV": 4.51, "magnetic_order_without_4f_moments": "none"}, "measured": ["Measured at an unlisted temperature: a = 5.729 Å, b = 7.917 Å and c = 5.465 Å (Liferovich and Mitchell, Journal of Solid State Chemistry 177, 2188, 2004; COD 1534045). The relaxed volume is 2.2% smaller. In the measured cell, the relaxed fractional coordinates put every atom within 0.09 Å of its measured place."], "notes_on_the_results": {"notes": ["Relaxed TbScO₃: space group Pnma, 20 atoms in the primitive cell, 12.12 Å³ per atom, 6.90 g/cm³", "Neighbours: Tb has 8 O (6 at 2.23 to 2.53 and 2 at 2.85 Å) [1 more O at 3.35 Å]. Sc has 6 O (2 at 2.07, 2 at 2.09 and 2 at 2.11 Å) [ScO₆ octahedron, angles 87 to 93°]. O1 has 2 Sc at 2.11 Å and 2 Tb at 2.23 and 2.32 Å. O2 has 2 Sc at 2.07 and 2.09 Å and 3 Tb (1 at 2.26, 1 at 2.53 and 1 at 2.85 Å). The shortest Tb–Sc distance is 3.17 Å, Tb–Tb 3.78 Å and Sc–Sc 3.93 Å.", "Formation energy: −3.644 eV per atom, from hcp Tb (space group P6_3/mmc), hcp Sc (space group P6_3/mmc) and O₂ molecules.", "Holding 4f in the core can leave false steps in formation energy against La and Lu, which keep it in the valence. We haven't measured them in PBEsol. A frozen 4f shell overstates the lanthanides' contraction. In our r²SCAN tests against measured cells, insulators' volumes were typically 2% too large with Pr or Nd and 1 to 2% too small with Dy to Tm, against 0.5% too large with Y, La or Lu. Tb's filled 4f level can really lie above the anions' bands, and narrow the gap greatly. Tb₂O₃'s measured optical gap is 3.8 eV (quoted by Gillen et al., arXiv:1208.0503), while in our test HSE06 gave 5.1 with that shell frozen.", "Magnetism: no moments survive from a start with parallel spins. Tb's 4f moment is left out, since its 4f electrons are held in the core.", "Band gap (PBEsol): 4.51 eV, direct, at Γ."]}, "run_times": {"this_calculation": ["VASP, PBEsol single point, 2 runs (20 atoms): 45 s (24 k-points, spin-polarised, light settings) and 90 s (90 k-points) on 32 vCPUs.", "The learned potential PET-OMat, finite-difference Hessian to precondition DFT's relaxation (20 atoms): 10 s on 4 vCPUs (AMD EPYC).", "VASP, PBEsol relaxation (20 atoms, 24 k-points, 3 steps): 71 s on 32 vCPUs (Intel Xeon).", "VASP, PBEsol single point with band energies (20 atoms, 36 k-points, bands at 74 k-points): 3.1 min on 32 vCPUs (Intel Xeon).", "Together these used 3.5 vCPU-hours."]}}